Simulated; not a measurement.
{"material": "amorphous Si₇₃Ca₁₆Al₁₁ oxide", "family": "silicate glasses and oxynitrides", "design": {"base": "Si", "second": "Ca", "second_percent": 16, "third": "Al", "third_percent": 11, "fourth": null, "fourth_percent": 0, "nitrogen": 0}, "nominal_atomic_percent": {"Al": 3.95, "Ca": 5.75, "O": 64.09, "Si": 26.21}, "method": "The learned potential PET-MAD-S 1.6 cooled 6 melts of about 101 atoms (starting temperature 3900 to 4400 K) at 85 to 97 K/ps, with its pressure corrected to DFT's, to 45% of their starting temperature, and then to 300 K in a few ps. r²SCAN+rVV10 then relaxed each glass's atoms and volume at 0 K. Springs kept the hot anions from pairing. So fast a quench leaves more disorder than a real glass has, and the composition may really crystallise or unmix. VASP then calculated the cells in r²SCAN+rVV10 at one k-point, without spin. A cell counts as relaxed if no force is over 0.15 eV/Å. A learned potential proposes how the ions follow a strain or a field, and directions in which it slides are pinned. That can leave one cell's modulus a fifth too high. The moduli are Voigt's averages, an upper bound. Neighbours are counted within 1.32 times the cation's usual distance to its three nearest anions, and their means are over the cations. The mean bond length averages each kind of bond's median. The formation energy is from the elements' crystals and molecules, whose runs had their own cutoff and k-meshes, with no correction. The electrons' responses are plain r²SCAN's. The spectrum is of independent electrons on a finer mesh, with the empty bands raised by HSE06's shift. Tauc's line is fitted where α is 30,000 to 200,000 per cm, and no gap is given where it ends well below the cells' lowest transitions. The index is at 633 nm, from ε∞ in a finite field, with that spectrum's dispersion.", "check_against_measurements": {"summary": "Against measurements on dense films and bulk glasses of oxides and oxynitrides, this method's mean error, and its root-mean-square error in a change, were: density 1% low and 5% (45 cases); Young's modulus 18% low and 21% (29 cases); index 1% high and 3% (34 cases); dielectric constant κ 3% low and 37% (76 cases); Tauc gap 13% low and 23% (31 cases, and 1 with no value). Over amorphous materials of all sorts, they were 1% high and 2% for 50 bond lengths, and 1% high and 13% for 53 coordination numbers. No formation energy or thermal conductivity was compared.", "properties": {"density": {"bar": "met", "least_change_taken_as_resolved": "12%"}, "Young's modulus": {"bar": "missed, with an error in a change of 21% (23% among films), against a bar of 11% and 64% for predicting no change", "least_change_taken_as_resolved": "26%"}, "refractive index": {"bar": "missed, with an error in a change of 4.1% among films, against a bar of 3.5% and 19% for predicting no change", "least_change_taken_as_resolved": "7%"}, "dielectric constant κ": {"bar": "missed, with an error in a change of 37% (45% among films), against a bar of 15% and 90% for predicting no change", "least_change_taken_as_resolved": "57%"}, "Tauc gap": {"bar": "missed, with an error in a change of 23%, against a bar of 9% and 39% for predicting no change", "least_change_taken_as_resolved": "26%"}, "mean bond length": {"bar": "missed, with an error in a change of 2.7% among films, against a bar of 2% and 22% for predicting no change", "least_change_taken_as_resolved": "4%"}, "mean coordination number": {"bar": "missed, with an error in a change of 13% (15% among films), against a bar of 10% and 69% for predicting no change", "least_change_taken_as_resolved": "17%"}}}, "density_g_per_cm3": {"mean": 2.41, "standard_error": 0.038, "cells": 6}, "youngs_modulus_gpa": {"mean": 68.03, "standard_error": 3.196, "cells": 6}, "refractive_index": {"mean": 1.515, "standard_error": 0.011, "cells": 4}, "static_dielectric_constant": {"mean": 5.507, "standard_error": 0.304, "cells": 4}, "tauc_gap_ev": {"mean": 6.932, "standard_error": 0.069, "cells": 4}, "mean_coordination": {"mean": 4.3, "standard_error": 0.037, "cells": 6}, "mean_bond_length_angstrom": {"mean": 1.803, "standard_error": 0.01, "cells": 6}, "formation_energy_ev_per_atom": {"mean": -3.061, "standard_error": 0.003, "cells": 6}, "reuss_lower_bound_on_youngs_modulus_gpa": 58.957, "neighbours": {"Al": {"O": {"number": 4.167, "median_distance_angstrom": 1.757}}, "Ca": {"O": {"number": 5.657, "median_distance_angstrom": 2.404}}, "O": {"Al": {"number": 0.258, "median_distance_angstrom": 1.757}, "Ca": {"number": 0.512, "median_distance_angstrom": 2.404}, "Si": {"number": 1.641, "median_distance_angstrom": 1.623}}, "Si": {"O": {"number": 4.019, "median_distance_angstrom": 1.623}}}, "spectrum": {"note": "Near and below the gap it includes the defect states that so fast a quench leaves.", "photon_energy_ev": [5.9, 6.4, 6.9, 7.4, 7.9, 8.4, 8.9, 9.4, 9.9], "epsilon_2": [0.003, 0.012, 0.04, 0.098, 0.208, 0.435, 0.757, 1.054, 1.331]}, "notes_on_the_results": {"remarks": ["HSE06's highest filled and lowest empty levels at Γ, which may be a defect's, lie 5.62, 5.48, 5.83, 6.18 eV apart in the cells. It puts the six levels on each side of the gap 1.13 eV further apart, on average, than r²SCAN does.", "Tauc's line is fitted to the cells' mean r²SCAN spectrum of independent electrons, raised by that much, where α is 30,000 to 200,000 cm⁻¹. α first reaches 10,000 cm⁻¹ at 7.00 eV and 100,000 cm⁻¹ at 8.40 eV.", "The cells' own indices are 1.496, 1.499, 1.542, 1.524, and those cells' mean density is 2.390 g/cm³."]}, "run_times": ["melt and quench on the learned potential PET-MAD-S 1.6, 6 runs (98 to 103 atoms): 3,643 to 4,007 s each on 4 vCPUs (AMD EPYC, Intel Xeon).", "r²SCAN+rVV10 relaxation in VASP, 6 runs (98 to 103 atoms): 202 to 1,079 s each on 16 vCPUs (AMD EPYC, Intel Xeon).", "r²SCAN response to a field in VASP, 4 runs (98 to 100 atoms): 882 to 1,726 s each on 16 vCPUs (AMD EPYC, Intel Xeon).", "r²SCAN response to a field in VASP (again, by damped steps, as the Born charges had missed their sum rule), 3 runs (100 atoms): 2,547 to 3,346 s each on 16 vCPUs (AMD EPYC).", "r²SCAN+rVV10 force constants in VASP, 4 runs (98 to 100 atoms): 485 to 1,166 s each on 16 vCPUs (AMD EPYC).", "r²SCAN+rVV10 elastic constants in VASP, 6 runs (98 to 103 atoms): 692 to 1,265 s each on 16 vCPUs (AMD EPYC, Intel Xeon).", "HSE06 levels in VASP, 4 runs (98 to 100 atoms): 129 to 198 s each on 16 vCPUs (AMD EPYC, Intel Xeon).", "r²SCAN optical spectrum in VASP, 4 runs (98 to 100 atoms): 388 to 787 s each on 16 vCPUs (AMD EPYC, Intel Xeon)."]}